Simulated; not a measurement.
{"formula": "LaAu2ZnGe", "space_group": "I-4m2", "property": "relaxed structure and formation energy", "method": {"name": "r²SCAN", "program": "our DFT code", "known_error": "On alloys and other crystals with few anions or none in our tests, it missed measured formation enthalpies by 0.05 eV per atom and volumes by 1.5% on average. Its competing phases and elements may have used any of our builds. Put on one zero, their energies agreed within 0.13 meV per atom in nine of ten, but about one magnetic run in fifty ended in another state."}, "notes": ["The values with spin–orbit coupling rest on a further run, with no atom moved. All the others leave it out. In our tests on six compounds, our DFT code and VASP differed by 0.01 eV per atom on average in the coupling's effect on the formation energy.", "The hull is built from a list of measured and predicted phases of these elements, in the same method. Most of those were relaxed by a learned potential and then loosely by DFT, which in a few left the potential's cell as it was.", "In our tests the cohesive energies of 22 transition metals missed by 0.4 eV per atom on average, and a compound carries its elements' errors in proportion.", "The states at the Fermi level are averaged over about 0.1 eV.", "The formation energy is relative to double hcp La, fcc Au, hcp Zn and diamond Ge.", "Our list of phases has no other structure of this formula, so none was compared."], "structure": {"cell": {"a": 4.42, "c": 10.748}, "sites": [["La", "2a", 0, 0, 0], ["Au", "4e", 0, 0, 0.3733], ["Zn", "2c", 0, 0.5, 0.25], ["Ge", "2d", 0, 0.5, 0.75]], "relaxed_in": "r²SCAN", "before_relaxation": {"source": "a calculated one from the Open Quantum Materials Database", "space_group": "I-4m2", "cell": {"a": 4.354, "c": 11.349}, "sites": [["La", "2a", 0, 0, 0], ["Au", "4e", 0, 0, 0.3794], ["Zn", "2c", 0, 0.5, 0.25], ["Ge", "2d", 0, 0.5, 0.75]]}}, "values": {"formation_energy_eV_per_atom": -0.622, "energy_above_hull_meV_per_atom": 57, "cohesive_energy_eV_per_atom": 3.85, "band_gap_eV": 0.0, "states_at_fermi_level_per_eV_per_atom": 0.41, "unenhanced_sommerfeld_coefficient_mJ_per_K2_per_mol_of_atoms": 0.96, "density_g_per_cm3": 10.61, "volume_Å3_per_atom": 21.0, "magnetic_order": "none", "formation_energy_with_spin_orbit_eV_per_atom": -0.647, "band_gap_with_spin_orbit_eV": 0.0, "states_at_fermi_level_with_spin_orbit_per_eV_per_atom": 0.41, "dimensions_of_bonding": 3, "is_polar": false, "nearest_neighbours_Å": {"Au–Ge": 2.58, "Au–Zn": 2.58, "La–Au": 3.41}, "neighbours": {"La": "8 Au at 3.41 Å, 4 Zn at 3.48 Å and 4 Ge at 3.48 Å", "Au": "2 Zn at 2.58 Å, 2 Ge at 2.58 Å, 1 Au at 2.72 Å and 4 La at 3.41 Å", "Zn": "4 Au at 2.58 Å, 4 Ge at 3.13 Å and 4 La at 3.48 Å", "Ge": "4 Au at 2.58 Å, 4 Zn at 3.13 Å and 4 La at 3.48 Å"}, "lowest_mixture_of_other_formulas": [{"formula": "La2Au4ZnGe3", "space_group": "P-4m2", "share_of_atoms": 0.473, "formation_energy_eV_per_atom": -0.672, "structure_is_from": "Alexandria"}, {"formula": "La2Au6Zn3", "space_group": "R-3c", "share_of_atoms": 0.2, "formation_energy_eV_per_atom": -0.661, "structure_is_by_analogy": true}, {"formula": "LaAuGe", "space_group": "P6_3mc", "share_of_atoms": 0.174, "formation_energy_eV_per_atom": -0.977, "structure_is_from": "the Materials Project"}, {"formula": "LaAu4Zn9", "space_group": "I4/mcm", "share_of_atoms": 0.153, "formation_energy_eV_per_atom": -0.386, "structure_is_by_analogy": true}], "energy_above_that_mixture_meV_per_atom": 57}, "notes_on_the_results": {"notes": ["DFT reaches this structure both by itself and after a learned potential has taken the relaxation's first steps. No distortion of lower symmetry was looked for, except any that an order of spins or orbitals brings, so the crystal may be unstable against one.", "No lower state came from starting with parallel or opposed spins."]}, "run_times": {"relaxation_and_ground_state": ["The learned potential PET-MAD, first guess at the structure, which DFT may not use (5 atoms): 14 s on 4 vCPUs (AMD EPYC).", "Our DFT code, r²SCAN single point, 9 runs: from 6 s (5 atoms, 288 k-points, spin-polarised, light settings) to 15 s (10 atoms, 144 k-points, spin-polarised, light settings) on 4 vCPUs (AMD EPYC), summing to 85 s.", "Our DFT code, r²SCAN single point (10 atoms, 144 k-points, spin-polarised, light settings): 6 s on 16 vCPUs (AMD EPYC).", "Our DFT code, r²SCAN relaxation, 2 runs (5 atoms, 5 steps): 7 s (147 k-points) and 10 s (400 k-points) on 4 vCPUs (AMD EPYC).", "Our DFT code, r²SCAN single point with band energies (5 atoms, 512 k-points, bands at 184 k-points): 13 s on 4 vCPUs (AMD EPYC).", "Our DFT code, r²SCAN single point with density of states (5 atoms, 243 k-points, 1,944-point k-mesh for the density of states): 13 s on 4 vCPUs (AMD EPYC).", "Our DFT code, r²SCAN+SOC single point with density of states (5 atoms, 243 k-points, 1,944-point k-mesh for the density of states): 17 s on 16 vCPUs (AMD EPYC).", "Together these used 16 vCPU-minutes."]}}